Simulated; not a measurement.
{"formula": "Zr2IrSi2", "space_group": "P4/mbm", "property": "Bader charges", "method": {"name": "r²SCAN, with Bader's analysis of the density", "program": "our DFT code", "known_error": "In our tests on over 100 crystals, our DFT code's and VASP's mean charges of an element differed by 0.01 e in the median, and by about 0.3 e at most, in perchlorates, where our DFT code's match a calculation with all the electrons."}, "notes": ["A Bader charge is not an oxidation state: in a salt it's usually smaller, and in an alloy it also counts how the atoms share the space.", "Our own script averages the atoms' charges, and gives any maximum of the density on a bond between two like atoms of a non-metal or metalloid to those atoms.", "Electrons between the atoms, as in an electride, count as an atom's unless the density has a maximum there.", "The values leave out spin–orbit coupling."], "values": {"mean_charges_e": {"Zr": 1.47, "Ir": -1.95, "Si": -0.5}, "mean_basin_volumes_Å3": {"Zr": 14.1, "Ir": 24.2, "Si": 15.4}}, "structure": {"cell": {"a": 6.262, "c": 4.238}, "sites": [["Zr", "4g", 0.1689, 0.6689, 0], ["Ir", "2b", 0, 0, 0.5], ["Si", "4h", 0.3646, 0.8646, 0.5]], "relaxed_in": "r²SCAN", "starting_structure": "a calculated one from the Alexandria database"}, "ground_state": {"method": "r²SCAN", "program": "our DFT code", "energy_above_hull_meV_per_atom": 13, "magnetic_order": "none"}, "run_times": {"this_property": ["Our DFT code, r²SCAN single point with Bader charges (10 atoms, 512 k-points): 26 s on 4 vCPUs (AMD EPYC)."]}}